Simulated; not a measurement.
{"formula": "Mg30CoTiO32", "space_group": "P4/mmm", "property": "effective masses", "method": {"name": "r²SCAN+U without spin–orbit coupling or phonons, as the bare bands' conductivity masses, averaged over each edge's carriers at 300 K", "program": "The DFT code and BoltzTraP2 26.3.1"}, "notes": ["A carrier's mass is the harmonic mean over directions.", "The distance to the next band is the least at one k-point, among the states within 0.1 eV of the edge.", "A density-of-states mass is that of one band with both spins which would hold as many carriers.", "The moments are held in their order, which a real crystal may have lost at 300 K. Another order, even of nearly the same energy, can halve or double a heavy mass.", "Values are capped at 50 mₑ. A heavier mass is only rough, and the interpolation's noise can make it far too light.", "The calculated cell is nearly 32 copies of a smaller one. That folds the bands, so the next band can be the same one, brought from another wavevector.", "These masses can depend strongly on the U, and with the same U two codes differed by a quarter in one of our tests. Real carriers in such a crystal may hop as small polarons, which are left out.", "The remaining notes are on the crystal's structure and ground state.", "In our tests on oxides, the gap in r²SCAN with a U missed measured ones by 0.5 eV on average, and was about as often too wide as too narrow.", "r²SCAN+U can choose the wrong magnetic order, or give one to a crystal that really has none."], "caution": "Some of these results are doubtful; see the notes after them.", "structure": {"cell": {"a": 8.435, "c": 8.42}, "sites": [["Mg", "1a", 0, 0, 0], ["Mg", "1b", 0, 0, 0.5], ["Mg", "2e", 0, 0.5, 0.5], ["Mg", "2f", 0, 0.5, 0], ["Mg", "4j", 0.2519, 0.2519, 0], ["Mg", "4k", 0.2485, 0.2485, 0.5], ["Mg", "8s", 0.2499, 0, 0.2489], ["Mg", "8t", 0.2483, 0.5, 0.2448], ["Co", "1c", 0.5, 0.5, 0], ["Ti", "1d", 0.5, 0.5, 0.5], ["O", "2g", 0, 0, 0.2509], ["O", "2h", 0.5, 0.5, 0.2666], ["O", "4i", 0, 0.5, 0.2522], ["O", "4l", 0.2487, 0, 0], ["O", "4m", 0.2499, 0, 0.5], ["O", "4n", 0.239, 0.5, 0], ["O", "4o", 0.2491, 0.5, 0.5], ["O", "8r", 0.2508, 0.2508, 0.2504]], "relaxed_in": "r²SCAN+U (U = 2.3 eV on Co and 1.4 eV on Ti)", "starting_structure": "a calculated one from the Materials Project"}, "values": {"electron_mass_mₑ": 16, "electron_masses_by_direction_mₑ": {"in the ab plane": "over 50", "along c": 5.5}, "electron_density_of_states_mass_mₑ": 11, "effective_density_of_conduction_states_at_300_K_per_cm3": 9.2e+20, "distance_to_the_next_conduction_band_of_its_spin_eV": 0.0, "distance_to_the_conduction_bottom_of_the_other_spin_eV": 0.58, "hole_mass_mₑ": "over 50", "hole_masses_by_direction_mₑ": {"in the ab plane": "over 50", "along c": "over 50"}, "hole_density_of_states_mass_mₑ": 15, "effective_density_of_valence_states_at_300_K_per_cm3": 1.4e+21, "distance_to_the_next_valence_band_of_its_spin_eV": 0.08, "distance_to_the_valence_top_of_the_other_spin_eV": 0.56}, "ground_state": {"method": "r²SCAN+U", "program": "dft", "energy_above_hull_meV_per_atom": 40, "magnetic_order": "ferromagnetic", "kind_of_order_is_decided_in_this_method": false}, "notes_on_the_results": {"notes": ["Electrons: 210 mₑ in the ab plane and 5.49 along c, with a harmonic mean of 15.6. Their density-of-states mass, that of one band with both spins which would hold as many carriers as all their valleys do, is 11.1 mₑ. Two bands of one spin meet at the edge, to within 5 meV. The other spin's edge lies about 0.58 eV higher.", "Holes: 330 mₑ in the ab plane and 320 along c, with a harmonic mean of 330. Their density-of-states mass, that of one band with both spins which would hold as many carriers as all their valleys do, is 14.5 mₑ. At the edge's own wavevector, the next band of its spin lies 0.09 eV lower. Among the states within 0.1 eV of the edge, that vertical distance falls to about 0.08 eV. The other spin's edge lies about 0.56 eV lower.", "The remaining notes are on the crystal's structure and ground state.", "The lowest calculated mixture of competing phases rests on the fitted energy of Co, with which that metal's compounds are usually off by 0.1 eV for each of its atoms, and seldom by over 0.3. Alloys and other metal-rich compounds of Co are left out in r²SCAN+U, and one of them might lower the mixture.", "The magnetic order is undecided, since the lowest states are too close to rank with confidence.", "The gap depends on the order: in r²SCAN+U and on the same k-points, another state, with opposed spins and no net moment, has a gap that is 0.05 eV wider."], "on_the_method": {"known_error": "We have no test on magnets or on bands as narrow as its electrons' and holes', whose masses depend strongly on the functional and the U, and whose real carriers often hop as small polarons."}}, "run_times": {"this_property": ["r²SCAN+U single point with band energies, 5 runs (64 atoms, 128 k-points, spin-polarised): from 70 s (bands at 18 k-points) to 8.3 min (bands at 320 k-points) on 16 vCPUs, summing to 19 min.", "BoltzTraP2, band interpolation and Boltzmann transport (64 atoms, 5 bands, 105 irreducible k-points): 2 s on 4 vCPUs (AMD EPYC).", "Together these used 5.1 vCPU-hours."]}}